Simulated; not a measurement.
{"formula": "CaTaWO6", "space_group": "P4_2nm", "property": "magnetic ordering temperature, exchange couplings and magnons", "method": {"name": "r²SCAN+U (U = 3 eV on W) fit to collinear orders' energies, with a classical Monte Carlo", "program": "The DFT code and UppASD 6.0.2", "known_error": "On oxides and fluorides with a U it was mostly too low, and came within a quarter of the measured ordering temperature for 7 of 9 in our first test but only 1 of 11 in a second, where it gave 0.1 to 2 times the measured one, and it was far too high for a ferromagnetic iodide."}, "notes": ["The couplings are from the energies of collinear orders, with the relaxed crystal held. 12 runs were made, in cells of up to 36 atoms. The k-meshes have 24 to 75 points.", "The Curie–Weiss temperature is much rougher than an ordering temperature, and can have the wrong sign where couplings compete.", "A coupling's neighbours are the number of such pairs that an atom of its first site has, on average.", "With the same couplings, quantum spins S would have mean-field and Curie–Weiss temperatures (S + 1)/S times as large as these classical ones.", "With a U the couplings and magnons may still be too strong. Classical spins order too low, which can hide that in the temperature.", "The values leave out spin–orbit coupling.", "The remaining notes are on the crystal's structure and ground state.", "The gap in r²SCAN+U may be too narrow, but a U on Mo or W can also open a gap in a crystal that is really a metal.", "The magnetic orders were compared without spin–orbit coupling, which is strong on W, and can change which is lowest.", "r²SCAN+U can choose the wrong magnetic order, or give one to a crystal that really has none.", "A U can give moments to a compound with one d electron that really has none, as it does the metal SrVO₃, and VO₂, whose ions really pair."], "caution": "The crystal's structure or ground state is in some doubt; see the notes after the results.", "structure": {"cell": {"a": 4.826, "c": 9.645}, "sites": [["Ca", "2a", 0, 0, 0], ["Ta", "2a", 0, 0, 0.3391], ["W", "2a", 0, 0, 0.6684], ["O", "4c", 0.1754, 0.1754, 0.5031], ["O", "4c", 0.2176, 0.2176, 0.8145], ["O", "4c", 0.2226, 0.2226, 0.1936]], "relaxed_in": "r²SCAN+U (U = 3 eV on W)", "starting_structure": "a calculated one from the Alexandria database"}, "values": {"curie_temperature_K": 16, "mean_field_temperature_K": 20, "curie_weiss_temperature_K": 20, "model_keeps_the_order": true, "magnon_bandwidth_meV": 15, "spin_wave_stiffness_meV_Å2": 56, "exchange_stiffness_pJ_per_m": 0.2, "mean_spins_with_what_they_induce_μB": {"W": 1.0}, "chief_couplings": [{"pair": "W–W", "distance_Å": 4.83, "neighbours": 4, "J_meV": 0.33}, {"pair": "W–W", "distance_Å": 5.91, "neighbours": 4, "J_meV": 0.59}, {"pair": "W–W", "distance_Å": 5.91, "neighbours": 4, "J_meV": 0.25}, {"pair": "W–W", "distance_Å": 6.83, "neighbours": 2, "J_meV": 0.27}]}, "ground_state": {"method": "r²SCAN+U", "program": "dft", "energy_above_hull_meV_per_atom": 93, "magnetic_order": "ferromagnetic"}, "notes_on_the_results": {"notes": ["They are fitted to E = −Σ J e·e over pairs of unit vectors, so a positive J favours parallel spins. There are 4 couplings, out to 6.8 Å, which take in those of longer bonds. The fit has no separate term for one bond within that reach, at 6.83 Å, so its coupling is either missing or taken in by others. The fit misses the energies by 0.01 meV per spin, where those energies span 3.7 meV per spin.", "All of one atom's couplings add up to: W +5.23 meV.", "In the model this order is stable against every small turn, so no spiral, canting or other order lies lower.", "The magnons are from linear spin-wave theory without anisotropy. Their stiffness is the geometric mean of three principal values that run from 48 to 78 meV Å².", "The remaining notes are on the crystal's structure and ground state.", "The lowest calculated mixture of competing phases rests on the fitted energy of W, with which that metal's compounds are usually off by 0.1 eV for each of its atoms, and seldom by over 0.3. Alloys and other metal-rich compounds of W are left out in r²SCAN+U, and one of them might lower the mixture."]}, "run_times": {"this_property": ["r²SCAN+U single point, 6 runs (spin-polarised): from 20 s (18 atoms, 75 k-points) to 47 s (36 atoms, 32 k-points) on 4 vCPUs (AMD EPYC), summing to 3.6 min.", "r²SCAN+U single point, 6 runs (36 atoms, spin-polarised): from 16 s to 23 s (both of those: 36 k-points) on 16 vCPUs (AMD EPYC), summing to 2.0 min.", "UppASD, classical Heisenberg Monte Carlo temperature scan with the model's ground state and spin waves (2 spins and 14 couplings per cell, supercells of some thousands of spins): 24 s on 16 vCPUs (Intel Xeon).", "Together these used 53 vCPU-minutes."]}}